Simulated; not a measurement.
{"formula": "Cd2Zn2SF6", "space_group": "Fd-3m", "property": "effective masses", "method": {"name": "r²SCAN without spin–orbit coupling or phonons, as the bare bands' conductivity masses, averaged over each edge's carriers at 300 K", "program": "The DFT code and BoltzTraP2 26.3.1", "known_error": "In our tests against HSE06 with spin–orbit coupling, r²SCAN's mean masses were 8% off for the electrons of 12 semiconductors and 13% off for the holes of nine, which were mostly too light."}, "notes": ["The distance to the next band is the least at one k-point, among the states within 0.1 eV of the edge.", "Spin–orbit coupling splits a degenerate valence top, and in our tests on nine cubic crystals made the holes' density-of-states mass 1.8 times lighter.", "The remaining notes are on the crystal's structure and ground state.", "The gap of a halide in r²SCAN is typically 25 to 35% too narrow, by our tests."], "structure": {"origin_choice": 2, "cell": {"a": 10.741}, "sites": [["Cd", "16c", 0, 0, 0], ["Zn", "16d", 0.5, 0.5, 0.5], ["S", "8a", 0.125, 0.125, 0.125], ["F", "48f", 0.4261, 0.125, 0.125]], "relaxed_in": "r²SCAN", "starting_structure": "a calculated one from the Open Quantum Materials Database"}, "values": {"electron_mass_mₑ": 0.38, "electron_density_of_states_mass_mₑ": 0.38, "effective_density_of_conduction_states_at_300_K_per_cm3": 5.8e+18, "conduction_bottom_at": "Γ", "distance_to_the_next_conduction_band_eV": 2.76, "hole_mass_mₑ": 2.4, "hole_density_of_states_mass_mₑ": 10, "effective_density_of_valence_states_at_300_K_per_cm3": 8.4e+20, "valence_top_at": "Γ", "distance_to_the_next_valence_band_eV": 0.0}, "ground_state": {"method": "r²SCAN", "program": "dft", "energy_above_hull_meV_per_atom": 47, "magnetic_order": "none"}, "notes_on_the_results": {"notes": ["Three bands meet at the valence top, to within 5 meV."]}, "run_times": {"this_property": ["r²SCAN single point with band energies, 2 runs (22 atoms, 3×3×3 k-mesh): 8 s (bands at 1 k-point) and 14 s (bands at 16 k-points) on 4 vCPUs (Intel Xeon).", "r²SCAN single point with band energies, 5 runs (22 atoms, 3×3×3 k-mesh): from 17 s (bands at 107 k-points) to 88 s (bands at 320 k-points) on 16 vCPUs (Intel Xeon), summing to 3.0 min.", "BoltzTraP2, band interpolation and Boltzmann transport (22 atoms, 7 bands, 240 irreducible k-points): 9 s on 4 vCPUs (AMD EPYC).", "Together these used 51 vCPU-minutes."]}}